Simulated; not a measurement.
{"formula": "PtAl", "space_group": "P2_13", "property": "relaxed structure and ground state", "method": {"name": "optB88-vdW", "program": "VASP 6.6.1", "in_general": "The crystal is relaxed with density functional theory in VASP, a plane-wave PAW code, using optB88-vdW, a nonlocal van der Waals functional, with spin. DFT starts from a learned potential's guess (PET-MAD or PET-OMat) where that lies near the starting structure, and from the starting structure too where the guess goes far. A few collinear magnetic orders are tried wherever a moment survives, and the relaxation keeps the starting symmetry unless such an order lowers it. All this is at 0 K, for perfectly ordered crystals, without zero-point energy, spin–orbit coupling or a Hubbard U. VASP gives the energies, forces and stresses, and our own optimiser moves the atoms and the cell, with the stress corrected for the finite cutoff."}, "values": {"volume_Å3_per_atom": 14.86, "density_g_per_cm3": 12.41, "formation_energy_eV_per_atom": -1.058, "band_gap_eV": 0.0, "magnetic_order": "none"}, "structure": {"cell": {"a": 4.917}, "sites": [["Pt", "4a", 0.0924, 0.0924, 0.0924], ["Al", "4a", 0.4063, 0.4063, 0.4063]], "relaxed_in": "optB88-vdW", "starting_structure": "a calculated one from the Materials Project", "before_relaxation": {"space_group": "P2_13", "cell": {"a": 4.879}, "sites": [["Pt", "4a", 0.0949, 0.0949, 0.0949], ["Al", "4a", 0.406, 0.406, 0.406]]}}, "notes_on_the_results": {"notes": ["Relaxed PtAl: space group P2_13, 8 atoms in the primitive cell, 14.86 Å³ per atom, 12.41 g/cm³", "Neighbours: Pt has 7 Al (3 at 2.62, 3 at 2.63 and 1 at 2.67 Å) and 6 Pt at 3.05 Å. Al has 7 Pt (3 at 2.62, 3 at 2.63 and 1 at 2.67 Å) and 6 Al at 3.04 Å.", "Formation energy: −1.058 eV per atom, from fcc Pt (space group Fm-3m) and fcc Al (space group Fm-3m).", "Magnetism: no moments. No lower state came from starting with parallel spins.", "Band gap (optB88-vdW): none, so it is a metal. Its electrons could fill whole bands, but these overlap the next by at least 1.25 eV. The density of states at the Fermi level, averaged over about 0.1 eV, is 0.19 per eV per atom."]}, "run_times": {"this_calculation": ["VASP, optB88-vdW single point, 4 runs (8 atoms): from 18 s (54 k-points, spin-polarised, light settings) to 30 s (432 k-points) on 16 vCPUs, summing to 94 s.", "The learned potential PET-OMat, finite-difference Hessian to precondition DFT's relaxation (8 atoms): 8 s on 4 vCPUs (AMD EPYC).", "VASP, optB88-vdW relaxation (8 atoms, 250 k-points, 3 steps): 2.0 min on 16 vCPUs (AMD EPYC).", "VASP, optB88-vdW single point with band energies (8 atoms, 432 k-points, bands at 69 k-points): 40 s on 16 vCPUs (Intel Xeon).", "Together these used 68 vCPU-minutes."]}}